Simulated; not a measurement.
{"formula": "Ti8C5", "space_group": "R-3m", "property": "shifts of the vibrations at Γ with pressure", "method": {"name": "harmonic modes at Γ, from force constants by perturbation theory in r²SCAN, in cells with 2% less and more volume, with the shape and atoms relaxed", "program": "The DFT code, with our own scripts for the modes and their slopes", "known_error": "In our only test on a metal, Sb, the slope was nearly twice the measured one, while in 14 insulators without moments, half of 62 measured slopes, all under 10 cm⁻¹ per GPa, were met within 0.4."}, "notes": ["A Grüneisen parameter is −d ln ν/d ln V, and a slope is that times the frequency over the bulk modulus, both at zero pressure and 0 K.", "In our tests, two codes' Grüneisen parameters differed by up to 0.15 for lines above 170 cm⁻¹, and mostly by up to 0.4 for those from 90 to 150, and none under 90 was compared.", "The k-points can move a metal's low modes far: in our tests a denser mesh raised one by half in one metal, and made a large imaginary one real in another."], "caution": "Some of these results are doubtful; see the notes after them.", "structure": {"cell": {"a": 6.121, "c": 14.852}, "sites": [["Ti", "6c", 0, 0, 0.2442], ["Ti", "18h", 0.162, 0.838, 0.0877], ["C", "3a", 0, 0, 0], ["C", "3b", 0, 0, 0.5], ["C", "9d", 0.5, 0, 0.5]], "relaxed_in": "r²SCAN", "starting_structure": "a calculated one from the Materials Project"}, "values": {"highest_mode_slope_cm-1_per_GPa": 4.4, "highest_mode_gruneisen_parameter": 1.13, "least_gruneisen_parameter_of_modes_from_50_cm-1": 0.59, "modes": [{"frequency_cm-1": 228, "symmetry": "Eu", "allowed_in": "infrared", "gruneisen_parameter": 0.89, "slope_cm-1_per_GPa": 1.1, "kinetic_energy_and_motion": "Ti 91%"}, {"frequency_cm-1": 232, "symmetry": "A2g", "allowed_in": "neither Raman nor infrared", "gruneisen_parameter": 0.77, "slope_cm-1_per_GPa": 1.0, "kinetic_energy_and_motion": "Ti 100%"}, {"frequency_cm-1": 245, "symmetry": "Eg", "allowed_in": "Raman", "gruneisen_parameter": 0.89, "slope_cm-1_per_GPa": 1.2, "kinetic_energy_and_motion": "Ti 100%"}, {"frequency_cm-1": 255, "symmetry": "A1g", "allowed_in": "Raman", "gruneisen_parameter": 0.75, "slope_cm-1_per_GPa": 1.1, "kinetic_energy_and_motion": "Ti 100%"}, {"frequency_cm-1": 259, "symmetry": "Eg", "allowed_in": "Raman", "gruneisen_parameter": 0.9, "slope_cm-1_per_GPa": 1.3, "kinetic_energy_and_motion": "Ti 100%"}, {"frequency_cm-1": 260, "symmetry": "A2u", "allowed_in": "infrared", "gruneisen_parameter": 0.59, "slope_cm-1_per_GPa": 0.8, "kinetic_energy_and_motion": "Ti 90%"}, {"frequency_cm-1": 262, "symmetry": "A1u", "allowed_in": "neither Raman nor infrared", "gruneisen_parameter": 0.84, "slope_cm-1_per_GPa": 1.2, "kinetic_energy_and_motion": "Ti 95%"}, {"frequency_cm-1": 267, "symmetry": "Eg", "allowed_in": "Raman", "gruneisen_parameter": 2.15, "slope_cm-1_per_GPa": 3.2, "kinetic_energy_and_motion": "Ti 100%"}, {"frequency_cm-1": 279, "symmetry": "Eu", "allowed_in": "infrared", "gruneisen_parameter": 0.76, "slope_cm-1_per_GPa": 1.2, "kinetic_energy_and_motion": "Ti 96%"}, {"frequency_cm-1": 308, "symmetry": "Eu", "allowed_in": "infrared", "gruneisen_parameter": 1.01, "slope_cm-1_per_GPa": 1.7, "kinetic_energy_and_motion": "Ti 93%"}, {"frequency_cm-1": 337, "symmetry": "A2u", "allowed_in": "infrared", "gruneisen_parameter": 0.93, "slope_cm-1_per_GPa": 1.8, "kinetic_energy_and_motion": "Ti 96%"}, {"frequency_cm-1": 364, "symmetry": "Eg", "allowed_in": "Raman", "gruneisen_parameter": 1.16, "slope_cm-1_per_GPa": 2.4, "kinetic_energy_and_motion": "Ti 100%"}, {"frequency_cm-1": 383, "symmetry": "A1g", "allowed_in": "Raman", "gruneisen_parameter": 0.93, "slope_cm-1_per_GPa": 2.0, "kinetic_energy_and_motion": "Ti 100%"}, {"frequency_cm-1": 384, "symmetry": "A1g", "allowed_in": "Raman", "gruneisen_parameter": 1.47, "slope_cm-1_per_GPa": 3.2, "kinetic_energy_and_motion": "Ti 100%"}, {"frequency_cm-1": 476, "symmetry": "A2u", "allowed_in": "infrared", "gruneisen_parameter": 1.92, "slope_cm-1_per_GPa": 5.1, "kinetic_energy_and_motion": "C 87%; stretches Ti–C"}, {"frequency_cm-1": 521, "symmetry": "Eu", "allowed_in": "infrared", "gruneisen_parameter": 1.86, "slope_cm-1_per_GPa": 5.4, "kinetic_energy_and_motion": "C 89%; stretches Ti–C"}, {"frequency_cm-1": 580, "symmetry": "Eu", "allowed_in": "infrared", "gruneisen_parameter": 1.18, "slope_cm-1_per_GPa": 3.9, "kinetic_energy_and_motion": "C 90%; stretches Ti–C"}, {"frequency_cm-1": 596, "symmetry": "A2u", "allowed_in": "infrared", "gruneisen_parameter": 0.96, "slope_cm-1_per_GPa": 3.2, "kinetic_energy_and_motion": "C 89%; stretches Ti–C"}, {"frequency_cm-1": 599, "symmetry": "Eu", "allowed_in": "infrared", "gruneisen_parameter": 1.18, "slope_cm-1_per_GPa": 4.0, "kinetic_energy_and_motion": "C 96%; stretches Ti–C"}, {"frequency_cm-1": 637, "symmetry": "A1u", "allowed_in": "neither Raman nor infrared", "gruneisen_parameter": 0.95, "slope_cm-1_per_GPa": 3.4, "kinetic_energy_and_motion": "C 95%; stretches Ti–C"}, {"frequency_cm-1": 643, "symmetry": "A2u", "allowed_in": "infrared", "gruneisen_parameter": 1.14, "slope_cm-1_per_GPa": 4.1, "kinetic_energy_and_motion": "C 98%; stretches Ti–C"}, {"frequency_cm-1": 661, "symmetry": "Eu", "allowed_in": "infrared", "gruneisen_parameter": 0.94, "slope_cm-1_per_GPa": 3.5, "kinetic_energy_and_motion": "C 93%; stretches Ti–C"}, {"frequency_cm-1": 673, "symmetry": "Eu", "allowed_in": "infrared", "gruneisen_parameter": 1.05, "slope_cm-1_per_GPa": 4.0, "kinetic_energy_and_motion": "C 98%; stretches Ti–C"}, {"frequency_cm-1": 700, "symmetry": "A2u", "allowed_in": "infrared", "gruneisen_parameter": 1.13, "slope_cm-1_per_GPa": 4.4, "kinetic_energy_and_motion": "C 98%; stretches Ti–C"}], "bulk_modulus_GPa": 179, "percent_change_of_axes_for_1_percent_of_volume": {"a": 0.3, "c": 0.39}}, "ground_state": {"method": "r²SCAN", "program": "dft", "energy_above_hull_meV_per_atom": 21, "magnetic_order": "none"}, "notes_on_the_results": {"notes": ["If it's really a metal, free electrons largely hide the infrared lines.", "A separate calculation of its harmonic spectrum, by frozen waves, found no imaginary mode at its own wavevectors.", "The remaining notes are on the crystal's structure and ground state.", "Learned potentials relaxed some other structures of this formula and put them higher, and DFT didn't calculate them, so one may still be lower."]}, "run_times": {"this_property": ["r²SCAN relaxation in a fixed cell, 5 runs (13 atoms, 8×8×8 k-mesh): from 9 s (2 steps) to 15 s (3 steps) on 16 vCPUs (AMD EPYC), summing to 58 s.", "r²SCAN DFPT Γ-point phonons with their ground state, 3 runs (13 atoms, 8×8×8 k-mesh): 17 to 21 min each on 16 vCPUs (AMD EPYC), summing to 57 min.", "Together these used 15 vCPU-hours."]}}